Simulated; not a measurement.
{"material": "amorphous Ta₀.₆B₀.₄O₂.₁ on GaN", "family": "amorphous insulators on GaN and silicon carbide", "design": {"channel": "GaN", "host": "Ta", "guest": "B", "share": 0.4, "nitrogen": 0}, "what": "band alignment of amorphous Ta₀.₆B₀.₄O₂.₁ on GaN(0001)", "method": "The line-up is the mean of 10 stacks in r²SCAN, and the insulator's edges are the median of 6 vibrating cells in dielectric-dependent PBE0. All were quenched with the learned potential PET-MAD. The channel's edges are HSE06's, with spin–orbit coupling. The code is our DFT code, but for the channel's lattice and spin–orbit shift and the permittivity, which are VASP's. The interfaces are abrupt, with no interlayer. A stack has a gap if r²SCAN gives it over 0.3 eV at its one k-point. The others are averaged in, and the barriers are unsound if they are the majority. The optical permittivity is from r²SCAN in VASP.", "check_against_measurements": {"summary": "Barriers for holes were compared with 18 photoemission values from three groups, mostly of simple oxides on GaN. A change of insulator within one group's values was 0.63 eV off, against 1.03 eV for predicting no change, but among the metal oxides alone it was hardly better than predicting no change. Barriers for electrons failed the same check (1.6 eV off, no better than no change), and oxynitrides, the interface's own dipole and the other properties are unchecked.", "properties": {"barrier for holes": {"bar": "missed, with an error in a change of 0.63 eV, where 0.5 was allowed and predicting no change gives 1.03", "least_change_taken_as_resolved": "0.65 eV"}}, "failed": {"barrier for electrons": "an error in a change of 1.63 eV, against a bar of 0.50 and 1.60 for predicting no change"}}, "known_limit": "Against 12 measured cases on GaN and SiC, ten of this method's conduction edges were within about 0.8 eV, as often high as low. MgO's was about 3 eV too low, and that of an oxide of Al and Ti 1.5 eV too high. So a change in the barrier for electrons between insulators was no better than predicting none.", "caveats": ["By our own rule, a cell is partly crystallised if its cations' strongest Bragg peak is over half a perfect crystal's. Glassy ones have 0.15 to 0.4 of it, and some lie between.", "The hybrid's gaps of these glasses can miss those of real films by about 2 eV either way. Silica's is 9.9 eV against a measured 8.9 (Afanas'ev and Stesmans, 2000), and MgO's barriers on GaN are 2.3 eV for holes and 0.1 for electrons, against a measured 1.2 and 2.8 (Supardan and colleagues, 2019)."], "against_photoemission": "This very pair wasn't compared. In the check's Ta₂O₅ on GaN, the insulator's conduction edge over the channel's valence edge is 0.78 eV above one group's measured value, and the barrier for holes is 0.44 eV above one group's measured value. This design may miss by another amount.", "percent_of_stacks_with_a_gap": 100.0, "channel_gap_ev": 3.154, "values": {"electron_barrier_ev": 1.669, "hole_barrier_ev": 1.626, "insulator_gap_ev": 6.449, "density_g_cm3": 4.971, "optical_permittivity": 3.131}, "standard_errors_of_sampling": {"electron_barrier_ev": 0.121, "hole_barrier_ev": 0.093, "insulator_gap_ev": 0.118, "density_g_cm3": 0.086, "optical_permittivity": 0.054}, "partly_crystallised_but_counted_with_the_rest": {"stacks": "0 of 10", "cells_of_the_glass": "0 of 6"}, "definitions": "The barrier for holes is the channel's valence edge less the insulator's, and that for electrons is the insulator's conduction edge less the channel's. By our own rule, the glass's valence edge passes over one filled level for every 20 anions, which in oxides usually puts it 0.2 to 0.7 eV under the highest, and with nitrogen can put it further. Its conduction edge passes over up to as many empty levels that are spread over fewer than ten atoms.", "run_times": ["r²SCAN and HSE06 on the channel's crystal in our DFT code (4 atoms): 11 s on 16 vCPUs (Intel Xeon).", "melt, quench and vibrations of the glass with PET-MAD, 6 runs (105 atoms): 1,685 to 2,879 s each on 4 vCPUs (AMD EPYC).", "r²SCAN relaxation of the glass in our DFT code, 6 runs (105 atoms): 260 to 585 s each on 16 vCPUs (AMD EPYC, Intel Xeon).", "levels of the glass in our DFT code, once with HSE06 and twice with dielectric-dependent PBE0, 6 runs (105 atoms): 234 to 442 s each on 16 vCPUs (AMD EPYC).", "melt and quench of the insulator on the channel with PET-MAD, 10 runs (289 atoms): 1,073 to 2,829 s each on 16 vCPUs (AMD EPYC).", "r²SCAN relaxation of the stack in our DFT code, 10 runs (379 atoms): 399 to 1,806 s each on 16 vCPUs (AMD EPYC, Intel Xeon)."]}